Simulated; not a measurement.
{"defect": "interstitial O", "place": "2.2 Å into the amorphous Al₂O₃ from interface 2, ZnO(11-20) over amorphous Al₂O₃", "stack": "amorphous Al₂O₃ on ZnO(11-20)", "series": ["interstitial O in a stack of amorphous Al₂O₃ on ZnO(11-20), by its depth at interface 2, ZnO(11-20) over amorphous Al₂O₃"], "model": "The clean cell has 253 atoms and is 11.2 × 10.4 Å in the plane. It repeats 13 Å of ZnO and 12 Å of amorphous Al₂O₃, with no vacuum. The periodic stack has 13 Å of ZnO(11-20), at its own lattice, and 12 Å of amorphous Al₂O₃, with two abrupt interfaces and no hydrogen. The glass was melted and quenched between the crystal's faces, with springs to keep the crystal whole, on the learned potential NEP89, and then annealed on the learned potential PET-MAD, while a restraint kept the layers from polarising along the normal. This one was chosen from 8 that r²SCAN relaxed, by their energies, gaps, built-in fields and odd coordinations. r²SCAN aged it by keeping whichever of 210 local disturbances lowered it without ordering the glass further, and relaxed its atoms and its period. One that lowered it by 0.3 eV, at rough settings, wasn't kept. It is one model of many possible local structures. The disorder of so small a cell leaves a built-in field of about 0.7 V/nm in the film, in HSE06, which shifts its levels with depth.", "method": "Plane-wave PAW DFT in our DFT code, with waves that fade out about a cutoff of 510 eV and end at 561, the one k-point (¼, ¼, ¼) and 0.01 eV of Gaussian smearing. The meta-GGA r²SCAN and the screened hybrid HSE06 each relaxed all the atoms, at a fixed lattice. The learned potential PET-MAD, which knows no charge, relaxed 122 starts near this site and proposed 32 forms. Rough neutral single points, and then the relaxed states' orbitals, suggested which charges could be stable with the Fermi level between about -0.4 and 4.1 eV on HSE06's scale below. No charge past ±4 was tried, nor past ±2 in a cell that differs from the clean one only by an O atom or an added H. r²SCAN relaxed the likeliest forms, and some that were built by rule, with the charge +2, +1, 0, −1 or −2. In each charge that it held, it also relaxed any new form among the lowest two that another learned potential found from those forms and 32 or more distortions. That search had two rounds, whose starts and forms are counted together, repeats included. The second had more and other distortions, and handed up to twice as many forms to r²SCAN. HSE06 relaxed the lowest of them and further starts, with the charge +2, +1, 0, −1 or −2. Each charge's lowest state was then solved again, in every functional, with a free spin and a search for lower electronic states. A charge counts only if it stays at the defect. Its periodic images are removed by this study's own solution of Komsa and Pasquarello's model, with a Gaussian charge and a fitted dipole between layers of calculated permittivity, lined up at the far atoms. As a check, HSE06 relaxed each state again in a cell of twice the area, without that search. A layer's band edges are calculated apart, in the same functional on a k-mesh, and lined up by the potential at its inner atoms. They are the bulk material's, and lack a thin layer's confinement, though a monolayer's are those of the lone sheet. A crystal's have r²SCAN's shift from spin–orbit coupling, which nothing else has, and a glass's lie in the tails of its bands. No energy has vibrations or temperature.", "known_errors": "Against 10 measured levels of dangling bonds at Si and SiC under SiO₂, HSE06 was 0.58 eV off on average (28% of the gap). That failed our check, as it did no better between like cases than predicting no change. On Si its +1/0 levels were on average 0.31 eV too low (28%), and its 0/−1 levels 0.13 eV too high (12%). On SiC those of a C adatom over a second-layer C, which may not be the measured centre, were 2.01 eV too high (62%). Against 46 measured levels of main-group defects in bulk crystals, placed in the middle of such stacks' channels, HSE06 gave a value for 43, and was 0.13 eV off on average (7% of the gap). That missed our marks, but beat predicting no change between like cases. Against 24 measured levels of transition metals placed likewise, HSE06 was 0.18 eV off on average (13% of the gap). That passed our check. Against 9 measured levels in insulators, which are less surely assigned, HSE06 gave a value for 7, and was 0.54 eV off on average (8% of the insulator's calculated gap), mostly too low. That missed our marks, but beat predicting no change between like cases. Against 36 measured valence offsets at insulators, HSE06 was 0.73 eV off on average (36% of their size), mostly too low. That missed our marks, but beat predicting no change between like cases. HSE06's isotropic hyperfine couplings were a median of 22% from 9 measured ones. That missed our marks, but beat predicting no change between like cases. This stack's HSE06 barrier for holes from ZnO into amorphous Al₂O₃, as a mean over its interfaces, is 0.93 eV (85%) under the median of 2 laboratories' measurements. A 4×4 k-mesh moved r²SCAN's formation energies of seven defects by up to 0.03 eV (about 1%) in a stack on Si that is 12 Å wide, and a Si vacancy's by 0.18 eV (about 5%) in one of 11 Å. The search for forms had one round unless the method says two, and it can miss a lower one, above all in a glass. After one round, a harder search put some charge over 0.1 eV lower in r²SCAN in 18 of 70 random defects, by 0.55 eV on average (19% of those formation energies) and up to 1.3. After two, a third round did so in 8 of 50 others, by 0.47 eV on average (23% of those formation energies) and up to 1.0. A state with fewer than two unpaired electrons had our DFT code's light search for lower electronic states, and its standard one lowered none of 180 such states. In 139 defects, VASP's r²SCAN levels on the same structures differed by 0.02 eV on average (0.8% of the first layer's HSE06 gap).", "notes": ["A cell of twice the area moves HSE06's energy of charge +2 by -0.17 eV and −2 by -0.17 eV, so the values aren't converged to better than that.", "The defect may have further levels in its own layer's wider gap, since a charge whose orbital lies in the bands of ZnO can't be kept on it here.", "A level within about 1 eV of an edge of amorphous Al₂O₃ may be that of a carrier which the glass traps by itself, beside the defect.", "At a level outside the gap of ZnO, one of the two charges would in time give its carrier to those bands. It stays at the defect here, since this thin cell's gap is wider or its own atoms hold it."], "conventions": "Edges, levels and orbitals count from each functional's own valence edge of ZnO, where that layer comes nearest to the defect. A formation energy has the Fermi level there, and exchanges atoms with O₂ molecules. Atoms keep their numbers in the clean stack. The near atoms' places count from the defect's centre, with z across the layers. Each is at its periodic image nearest that, so a bond may cross the cell's edge. An IAO charge is an atom's charge in our DFT code's intrinsic atomic orbitals. A distortion includes any shift of whole layers against each other, which so small a cell can exaggerate.", "band_edges_eV": {"HSE06": {"ZnO": {"valence": 0.0, "conduction": 2.52}, "amorphous Al₂O₃": {"valence": -0.46, "conduction": 4.98}}, "HISS": {"ZnO": {"valence": 0.0, "conduction": 3.44}, "amorphous Al₂O₃": {"valence": -0.55, "conduction": 5.96}}, "TASK": {"ZnO": {"valence": 0.0, "conduction": 2.21}, "amorphous Al₂O₃": {"valence": -0.65, "conduction": 5.47}}, "r²SCAN": {"ZnO": {"valence": 0.0, "conduction": 1.24}, "amorphous Al₂O₃": {"valence": -0.55, "conduction": 3.82}}, "G₀W₀ from HSE06, in the bulk crystal, on HSE06's scale, with no like correction to the defect's levels": {"known_error": "G₀W₀'s edges aren't shown to be better than the hybrids'. It has no vertex terms or vibrations, its gap of Si is 1.41 eV, or 26% over the 1.12 measured at room temperature, and a start from r²SCAN made seven crystals' gaps 6 to 15% narrower.", "ZnO": {"valence": -1.18, "conduction": 2.63}}}, "lowest held charges as the Fermi level rises through the gap of ZnO": {"HSE06": ["+1", "0", "−1", "−2"], "HISS": ["+2", "+1", "0", "−1", "−2"], "TASK": ["−1", "−2"], "r²SCAN": ["−1", "−2"]}, "charge_transition_levels": [{"charges": "+2/+1", "eV": {"HSE06": -0.28, "HISS": 0.08, "TASK": -1.37}, "against ZnO": {"under the valence edge": ["HSE06", "TASK"], "in the gap": ["HISS"]}, "in_HSE06": {"both_charges_can_be_the_lowest": true, "mass_weighted_distortion_angstrom_root_u": 6.7, "note": "The two charges differ in their bonds, so the distortion and any relaxation energy include that rebonding, which may have a barrier.", "from the edges of ZnO, eV": {"over_valence": -0.28, "under_conduction": 2.8}, "from the edges of amorphous Al₂O₃, eV": {"over_valence": 0.18, "under_conduction": 5.26}, "eV in a cell of twice the area": -0.1}}, {"charges": "+1/0", "eV": {"HSE06": 0.73, "HISS": 1.2, "TASK": -0.36, "r²SCAN": -0.15}, "against ZnO": {"in the gap": ["HSE06", "HISS"], "under the valence edge": ["TASK", "r²SCAN"]}, "in_HSE06": {"both_charges_can_be_the_lowest": true, "mass_weighted_distortion_angstrom_root_u": 11.8, "note": "The two charges differ in their bonds, so the distortion and any relaxation energy include that rebonding, which may have a barrier.", "from the edges of ZnO, eV": {"over_valence": 0.73, "under_conduction": 1.79}, "from the edges of amorphous Al₂O₃, eV": {"over_valence": 1.19, "under_conduction": 4.25}, "at the fixed atoms of charge +1": {"vertical_level_eV": 2.71, "relaxation_energy_eV": 1.98}, "eV in a cell of twice the area": 0.71}}, {"charges": "0/−1", "eV": {"HSE06": 0.82, "HISS": 1.42, "TASK": -0.48, "r²SCAN": -0.37}, "against ZnO": {"in the gap": ["HSE06", "HISS"], "under the valence edge": ["TASK", "r²SCAN"]}, "in_HSE06": {"both_charges_can_be_the_lowest": true, "mass_weighted_distortion_angstrom_root_u": 12.5, "note": "The two charges differ in their bonds, so the distortion and any relaxation energy include that rebonding, which may have a barrier.", "from the edges of ZnO, eV": {"over_valence": 0.82, "under_conduction": 1.71}, "from the edges of amorphous Al₂O₃, eV": {"over_valence": 1.28, "under_conduction": 4.16}, "eV in a cell of twice the area": 0.69}}, {"charges": "−1/−2", "eV": {"HSE06": 1.12, "HISS": 1.57, "TASK": 0.19, "r²SCAN": 0.34}, "against ZnO": {"in the gap": ["HSE06", "HISS", "TASK", "r²SCAN"]}, "in_HSE06": {"both_charges_can_be_the_lowest": true, "mass_weighted_distortion_angstrom_root_u": 3.5, "note": "The two charges differ in their bonds, so the distortion and any relaxation energy include that rebonding, which may have a barrier.", "from the edges of ZnO, eV": {"over_valence": 1.12, "under_conduction": 1.4}, "from the edges of amorphous Al₂O₃, eV": {"over_valence": 1.58, "under_conduction": 3.86}, "at the fixed atoms of charge −1": {"vertical_level_eV": 2.81, "relaxation_energy_eV": 1.69}, "at the fixed atoms of charge −2": {"vertical_level_eV": 0.11, "relaxation_energy_eV": 1.01}, "eV in a cell of twice the area": 1.08}}], "U = E(q+1) + E(q−1) − 2E(q), in eV, by q": {"+1": {"HSE06": 1.01, "HISS": 1.12, "TASK": 1.0}, "0": {"HSE06": 0.09, "HISS": 0.22, "TASK": -0.12, "r²SCAN": -0.22}, "−1": {"HSE06": 0.3, "HISS": 0.14, "TASK": 0.67, "r²SCAN": 0.71}}, "charge_states": [{"charge": "+2", "formation_energy_eV": {"HSE06": 0.22, "HISS": -0.62}, "in_HSE06": {"net_spin_moment_mu_B": 0, "atoms": [{"atom": "O254", "bonds_angstrom": {"O126": 1.404, "O225": 1.441, "Al163": 2.274}, "bond_angles_degrees": [104.2, 109.4, 123.6], "iao_charge": 0.03}, {"atom": "Zn3", "bonds_angstrom": {"O216": 1.919, "O112": 1.92, "O208": 2.072, "O126": 2.095}, "bond_angles_degrees": [76.5, 85.5, 111.6, 116.0, 117.2, 146.6], "iao_charge": 1.48, "iao_charge_in_the_clean_stack": 1.51}, {"atom": "O225", "bonds_angstrom": {"O254": 1.441, "Al169": 1.916, "Al161": 2.018}, "bond_angles_degrees": [105.8, 123.0, 126.0], "iao_charge": -0.45, "iao_charge_in_the_clean_stack": -1.0}, {"atom": "O126", "bonds_angstrom": {"O254": 1.404, "Al141": 2.051, "Zn3": 2.095}, "bond_angles_degrees": [92.5, 113.3, 125.5], "iao_charge": -0.47, "iao_charge_in_the_clean_stack": -1.01}, {"atom": "Al147", "bonds_angstrom": {"O117": 1.794, "O202": 1.841, "O190": 1.843, "O231": 1.937}, "bond_angles_degrees": [91.0, 94.8, 99.1, 101.4, 109.3, 146.8], "iao_charge": 1.3, "iao_charge_in_the_clean_stack": 1.27}, {"atom": "Al153", "bonds_angstrom": {"O197": 1.8, "O245": 1.841, "O121": 1.87, "O226": 1.891, "O190": 1.957}, "iao_charge": 1.21, "iao_charge_in_the_clean_stack": 1.19}, {"atom": "O231", "bonds_angstrom": {"Al141": 1.884, "Al147": 1.937, "Al162": 1.958, "Zn6": 2.22}, "bond_angles_degrees": [95.2, 97.1, 100.0, 106.9, 117.3, 140.8], "iao_charge": -0.94, "iao_charge_in_the_clean_stack": -0.98}], "new_bonds_angstrom": {"O126–O254": 1.4, "Al141–O231": 1.88, "Al162–O183": 2.03, "Al163–O254": 2.27, "O225–O254": 1.44}, "broken_bonds_angstrom": {"Zn3–O225": 2.8, "O126–Al147": 2.31, "Al153–O231": 3.19}, "largest_move_of_a_host_atom_angstrom": {"within 5 Å": 0.94, "beyond": 0.4}, "localised_orbitals": [{"eV": 3.86, "spin": "both", "filling": 0.0, "share_on_the_near_atoms": 0.68, "largest_shares": {"O254": 0.26, "O225": 0.24, "O126": 0.08}}], "included_correction_for_periodic_images_eV": 0.45, "near_atoms_angstrom": {"O225": [0.35, -0.43, 1.16], "O254": [1.43, -0.01, 0.3], "Al169": [-1.33, 0.47, 1.39], "Al163": [1.12, 1.09, -1.67], "O249": [0.45, -0.56, -2.27], "O247": [-2.51, -0.43, 0.49], "O126": [2.3, 0.82, 1.02], "O202": [1.07, 2.49, -0.42], "O192": [-1.18, 2.21, 1.26], "Al129": [-0.12, -2.21, -1.78], "Al161": [0.56, -2.42, 1.37], "O213": [0.81, -2.83, -0.38], "Al137": [-0.57, 3.12, -0.17], "O124": [-1.28, -2.64, 1.36], "O115": [-1.92, -2.18, -1.5], "O211": [2.82, 0.83, -1.79], "Zn3": [1.98, 0.76, 3.09], "Al147": [2.72, 2.96, 0.25], "O216": [1.82, 2.67, 2.98], "Al141": [4.32, 0.53, 1.23], "O112": [0.93, 0.05, 4.53], "O208": [3.88, -0.05, 2.87], "O117": [3.65, 3.24, -1.25], "O231": [4.26, 2.41, 1.3], "O197": [4.31, -3.03, 1.24], "O190": [2.73, 4.76, 0.64], "Zn6": [3.56, 3.34, 3.19], "Al162": [-5.05, 2.81, 1.51], "Al153": [4.36, -4.83, 1.33], "O245": [3.67, -5.1, 3.01], "O226": [5.16, -4.76, -0.38], "O121": [-5.24, 4.73, 1.73]}}, "change of HSE06's formation energy in a cell of twice the area, eV": -0.17}, {"charge": "+1", "formation_energy_eV": {"HSE06": -0.06, "HISS": -0.53, "r²SCAN": 0.66}, "in_HSE06": {"net_spin_moment_mu_B": 1, "atoms": [{"atom": "O254", "bonds_angstrom": {"O126": 1.317, "Al163": 2.032}, "bond_angles_degrees": [107.1], "iao_charge": -0.09}, {"atom": "Zn3", "bonds_angstrom": {"O216": 1.955, "O112": 1.984, "O225": 2.095, "O208": 2.197}, "bond_angles_degrees": [96.2, 101.8, 105.8, 110.0, 119.3, 122.7], "iao_charge": 1.49, "iao_charge_in_the_clean_stack": 1.51}, {"atom": "O126", "bonds_angstrom": {"O254": 1.317, "Al141": 1.911, "Al147": 1.992}, "bond_angles_degrees": [104.3, 120.8, 124.6], "iao_charge": -0.32, "iao_charge_in_the_clean_stack": -1.01}, {"atom": "Al153", "bonds_angstrom": {"O197": 1.808, "O245": 1.846, "O121": 1.873, "O226": 1.892, "O190": 1.961}, "iao_charge": 1.21, "iao_charge_in_the_clean_stack": 1.19}, {"atom": "O231", "bonds_angstrom": {"Al162": 1.872, "Al141": 1.922, "Al147": 2.037, "Zn6": 2.126}, "bond_angles_degrees": [92.8, 101.1, 102.2, 103.5, 114.6, 142.5], "iao_charge": -0.96, "iao_charge_in_the_clean_stack": -0.98}], "new_bonds_angstrom": {"O126–O254": 1.32, "Al141–O231": 1.92, "Al163–O254": 2.03}, "broken_bonds_angstrom": {"Zn3–O126": 2.44, "Al153–O231": 3.1}, "largest_move_of_a_host_atom_angstrom": {"within 5 Å": 0.83, "beyond": 0.33}, "hirshfeld_spins": {"O254": 0.61, "O126": 0.21}, "hyperfine_couplings_MHz": [{"atom": "O254", "isotope": "O-17", "isotropic": -64.5, "principal_values": [-301.0, 52.7, 54.9]}, {"atom": "O126", "isotope": "O-17", "isotropic": -29.7, "principal_values": [-112.1, 9.7, 13.3]}, {"atom": "O225", "isotope": "O-17", "isotropic": -19.8, "principal_values": [-44.3, -7.7, -7.5]}, {"atom": "O211", "isotope": "O-17", "isotropic": -11.6, "principal_values": [-31.5, -1.8, -1.6]}], "localised_orbitals": [{"eV": 1.89, "spin": "down", "filling": 0.0, "share_on_the_near_atoms": 0.95, "largest_shares": {"O254": 0.58, "O126": 0.21}}], "included_correction_for_periodic_images_eV": 0.11, "near_atoms_angstrom": {"O225": [0.27, -0.48, 1.64], "O254": [1.89, 0.16, 0.01], "Al169": [-1.27, 0.38, 1.53], "Al163": [1.16, 1.1, -1.64], "O249": [0.48, -0.56, -2.27], "O247": [-2.46, -0.44, 0.53], "Al161": [0.52, -2.3, 1.46], "O192": [-1.17, 2.15, 1.3], "O202": [1.07, 2.54, -0.44], "Al129": [-0.09, -2.19, -1.74], "O126": [2.63, 1.03, 0.66], "O213": [0.81, -2.78, -0.32], "Al137": [-0.57, 3.1, -0.1], "O115": [-1.9, -2.17, -1.51], "O124": [-1.32, -2.67, 1.39], "Zn3": [1.65, 0.54, 2.84], "O211": [2.85, 0.86, -1.99], "Al147": [2.73, 2.97, 0.23], "O216": [1.78, 2.49, 2.88], "Al141": [4.4, 0.58, 1.22], "O112": [0.86, 0.01, 4.58], "O208": [3.77, -0.05, 2.77], "O231": [4.37, 2.5, 1.34], "O197": [4.33, -3.02, 1.23], "O190": [2.73, 4.77, 0.64], "Zn6": [3.5, 3.25, 3.13], "Al162": [-5.02, 2.88, 1.55], "Al153": [4.37, -4.83, 1.33], "O245": [3.66, -5.16, 3.0], "O226": [5.17, -4.78, -0.38], "O121": [-5.2, 4.79, 1.74]}}, "change of HSE06's formation energy in a cell of twice the area, eV": 0.02, "higher_forms_without_the_electronic_search": {"r²SCAN": [{"eV_higher": 1.07, "net_spin_moment_mu_B": 1, "new_bonds_angstrom": {"Al173–O254": 1.94, "Al174–O226": 2.02, "O201–O254": 1.44}, "broken_bonds_angstrom": {"Al173–O201": 2.38}}]}}, {"charge": "0", "formation_energy_eV": {"HSE06": 0.67, "HISS": 0.67, "r²SCAN": 0.51}, "in_HSE06": {"net_spin_moment_mu_B": 0, "atoms": [{"atom": "O254", "bonds_angstrom": {"O225": 1.483, "Al169": 1.889, "Al163": 2.063}, "bond_angles_degrees": [69.6, 129.0, 136.4], "iao_charge": -0.45}], "new_bonds_angstrom": {"Al163–O254": 2.06, "Al169–O254": 1.89, "O225–O254": 1.48}, "largest_move_of_a_host_atom_angstrom": {"within 5 Å": 0.29, "beyond": 0.12}, "included_correction_for_periodic_images_eV": -0.01, "near_atoms_angstrom": {"O254": [0.0, 0.0, 0.0], "O225": [0.44, -0.41, 1.35], "Al169": [-1.3, 0.46, 1.29], "Al163": [1.06, 0.98, -1.47], "O249": [0.45, -0.63, -2.37], "O247": [-2.64, -0.46, 0.58], "O202": [1.11, 2.5, -0.38], "Al129": [-0.11, -2.2, -1.75], "Al161": [0.58, -2.38, 1.38], "O192": [-1.19, 2.23, 1.3], "O213": [0.85, -2.82, -0.37], "Al137": [-0.51, 3.12, -0.11], "O124": [-1.26, -2.6, 1.35], "O115": [-1.92, -2.14, -1.53], "O126": [2.95, 1.32, 0.98], "O211": [2.77, 0.72, -1.8], "Zn3": [1.91, 0.79, 2.68]}}, "change of HSE06's formation energy in a cell of twice the area, eV": 0.0, "higher_forms_without_the_electronic_search": {"HSE06": [{"eV_higher": 0.15, "net_spin_moment_mu_B": 0, "new_bonds_angstrom": {"Al137–O254": 2.08, "Al163–O254": 1.76, "O202–O254": 1.47}, "broken_bonds_angstrom": {"Al163–O202": 2.5}}], "r²SCAN": [{"eV_higher": 0.2, "net_spin_moment_mu_B": 0, "new_bonds_angstrom": {"Al137–O254": 2.08, "Al163–O254": 1.76, "O202–O254": 1.51}, "broken_bonds_angstrom": {"Al163–O202": 2.49}}, {"eV_higher": 0.28, "net_spin_moment_mu_B": 0, "new_bonds_angstrom": {"Al161–O254": 1.83, "Al169–O254": 1.75, "O225–O228": 1.49}, "broken_bonds_angstrom": {"Al161–O228": 2.83, "Al169–O225": 3.58}}, {"eV_higher": 0.41, "net_spin_moment_mu_B": 0, "new_bonds_angstrom": {"O126–O254": 1.47, "Al141–O231": 1.96, "Al163–O254": 1.83}, "broken_bonds_angstrom": {"Al153–O231": 3.07}}, {"eV_higher": 0.55, "net_spin_moment_mu_B": 0, "new_bonds_angstrom": {"Al161–O254": 1.86, "O225–O254": 1.48}, "broken_bonds_angstrom": {"Al161–O225": 2.43}}, {"eV_higher": 0.94, "net_spin_moment_mu_B": 0, "new_bonds_angstrom": {"Al173–O254": 1.91, "O201–O254": 1.51}}]}}, {"charge": "−1", "formation_energy_eV": {"HSE06": 1.49, "HISS": 2.09, "r²SCAN": 0.13}, "in_HSE06": {"net_spin_moment_mu_B": 1, "atoms": [{"atom": "O254", "bonds_angstrom": {"Al163": 1.703, "Al169": 1.869, "Al137": 1.894}, "bond_angles_degrees": [96.8, 112.6, 149.4], "iao_charge": -0.92}, {"atom": "O126", "bonds_angstrom": {"Al147": 1.831, "Al141": 1.852}, "bond_angles_degrees": [105.5], "iao_charge": -0.59, "iao_charge_in_the_clean_stack": -1.01}, {"atom": "Zn3", "bonds_angstrom": {"O216": 1.949, "O225": 1.96, "O112": 2.08, "O208": 2.182}, "bond_angles_degrees": [92.8, 99.8, 100.5, 105.4, 119.8, 132.6], "iao_charge": 1.5, "iao_charge_in_the_clean_stack": 1.51}, {"atom": "Al140", "bonds_angstrom": {"O243": 1.741, "O220": 1.769, "O234": 1.77, "O123": 1.781}, "bond_angles_degrees": [86.2, 99.6, 104.3, 115.0, 118.0, 122.7], "iao_charge": 1.36, "iao_charge_in_the_clean_stack": 1.33}, {"atom": "O215", "bonds_angstrom": {"Al167": 1.762, "Al148": 1.81, "Al178": 1.982}, "bond_angles_degrees": [93.1, 94.6, 138.9], "iao_charge": -0.91, "iao_charge_in_the_clean_stack": -0.91}, {"atom": "Al153", "bonds_angstrom": {"O197": 1.774, "O190": 1.81, "O121": 1.833, "O245": 1.85, "O226": 1.989}, "iao_charge": 1.21, "iao_charge_in_the_clean_stack": 1.19}, {"atom": "O231", "bonds_angstrom": {"Al162": 1.797, "Al147": 1.962, "Al141": 2.038, "Zn6": 2.049}, "bond_angles_degrees": [94.2, 94.7, 104.8, 107.6, 118.8, 137.9], "iao_charge": -0.97, "iao_charge_in_the_clean_stack": -0.98}, {"atom": "Al159", "bonds_angstrom": {"O235": 1.771, "O217": 1.822, "O205": 1.832, "O239": 1.846, "O118": 2.093}, "iao_charge": 1.34, "iao_charge_in_the_clean_stack": 1.33}], "new_bonds_angstrom": {"Al137–O254": 1.89, "Al141–O231": 2.04, "Al156–O190": 2.06, "Al163–O254": 1.7, "Al166–O202": 1.8, "Al169–O254": 1.87, "Al170–O185": 2.03, "Al178–O215": 1.98}, "broken_bonds_angstrom": {"Zn3–O126": 2.5, "Al140–O215": 2.71, "Al153–O231": 3.14, "Al159–O185": 2.61, "Al163–O202": 2.98, "Al166–O213": 2.95}, "largest_move_of_a_host_atom_angstrom": {"within 5 Å": 1.02, "beyond": 0.78}, "hirshfeld_spins": {"O126": 0.65, "O211": 0.22}, "hyperfine_couplings_MHz": [{"atom": "O126", "isotope": "O-17", "isotropic": -73.9, "principal_values": [-297.5, 37.5, 38.4]}, {"atom": "O211", "isotope": "O-17", "isotropic": -59.9, "principal_values": [-141.6, -19.3, -18.8]}, {"atom": "Al141", "isotope": "Al-27", "isotropic": -21.5, "principal_values": [-23.0, -22.8, -18.8]}, {"atom": "O216", "isotope": "O-17", "isotropic": -7.8, "principal_values": [-17.8, -2.8, -2.7]}], "localised_orbitals": [{"eV": 2.2, "spin": "down", "filling": 0.0, "share_on_the_near_atoms": 0.83, "largest_shares": {"O126": 0.6, "O211": 0.21}}], "included_correction_for_periodic_images_eV": 0.06, "near_atoms_angstrom": {"O254": [-0.14, 1.09, -0.39], "Al169": [-1.01, 0.48, 1.15], "O225": [0.38, -0.52, 1.72], "Al163": [0.95, 0.8, -1.67], "O247": [-2.39, -0.49, 0.48], "O213": [0.88, -2.38, -0.39], "O249": [0.39, -0.68, -2.52], "Al161": [0.64, -2.29, 1.33], "Al129": [-0.11, -2.21, -1.75], "O192": [-1.26, 2.28, 1.36], "Al137": [-0.53, 2.93, -0.16], "O126": [2.77, 1.16, 0.5], "Zn3": [1.69, 0.58, 2.68], "O124": [-1.2, -2.72, 1.34], "O115": [-1.92, -2.23, -1.57], "O211": [2.75, 0.77, -1.76], "O202": [1.29, 3.33, -0.13], "O123": [0.49, 2.08, -2.89], "O205": [-1.77, 2.87, -1.55], "Al147": [2.98, 2.97, 0.3], "O239": [-3.87, 1.06, -1.42], "O216": [1.87, 2.5, 2.93], "Al141": [4.41, 0.55, 1.12], "O112": [0.93, 0.05, 4.54], "O208": [3.79, -0.02, 2.72], "Al159": [-3.6, 2.89, -1.48], "Al140": [1.65, 2.15, -4.24], "O220": [1.44, 0.53, -4.9], "O235": [-4.09, 3.29, 0.17], "O231": [4.48, 2.55, 1.48], "O197": [4.49, -2.96, 1.34], "Al167": [1.84, -4.26, -3.24], "O234": [3.4, 2.29, -3.98], "Zn6": [3.58, 3.28, 3.17], "O190": [3.18, 4.82, 0.53], "Al162": [-4.97, 2.93, 1.6], "O217": [-3.71, 4.7, -1.66], "O243": [1.09, 2.73, -5.78], "O118": [-5.23, 2.73, -2.77], "Al153": [4.5, -4.74, 1.41], "O215": [1.59, 4.86, -4.4], "O226": [5.32, -4.52, -0.39], "O245": [3.7, -5.14, 3.03], "Al148": [0.41, 4.39, -5.69], "O121": [-5.11, 4.86, 1.75], "Al178": [2.94, -4.85, -5.66]}}, "change of HSE06's formation energy in a cell of twice the area, eV": -0.13, "higher_forms_without_the_electronic_search": {"r²SCAN": [{"eV_higher": 0.45, "net_spin_moment_mu_B": 1, "new_bonds_angstrom": {"Al163–O254": 1.84, "Al169–O254": 1.84, "Al178–O215": 1.99}, "broken_bonds_angstrom": {"Al140–O215": 2.9}}, {"eV_higher": 0.5, "net_spin_moment_mu_B": 1, "new_bonds_angstrom": {"O126–Al163": 2.2, "Al137–O254": 1.87, "Al141–O231": 1.98, "Al146–O209": 2.14, "Al156–O190": 2.03, "Al163–O213": 1.93, "Al163–O254": 1.72, "Al166–O202": 1.79, "Al169–O254": 1.86, "Al170–O185": 2.05, "Al178–O215": 1.93}, "broken_bonds_angstrom": {"Zn3–O126": 2.57, "O123–Al163": 2.95, "Al140–O215": 2.87, "Al149–O182": 2.64, "Al153–O231": 3.2, "Al159–O185": 2.58, "Al163–O202": 3.26, "Al166–O213": 3.7}}, {"eV_higher": 0.58, "net_spin_moment_mu_B": 1, "new_bonds_angstrom": {"Al163–O254": 1.84, "Al169–O254": 1.83}}]}}, {"charge": "−2", "formation_energy_eV": {"HSE06": 2.61, "HISS": 3.65, "r²SCAN": 0.47}, "in_HSE06": {"net_spin_moment_mu_B": 0, "atoms": [{"atom": "O254", "bonds_angstrom": {"Al163": 1.712, "Al169": 1.871, "Al137": 1.899}, "bond_angles_degrees": [96.6, 112.0, 149.4], "iao_charge": -0.92}, {"atom": "Al140", "bonds_angstrom": {"O243": 1.751, "O220": 1.764, "O234": 1.773, "O123": 1.776}, "bond_angles_degrees": [85.9, 101.1, 106.7, 111.6, 115.4, 126.3], "iao_charge": 1.36, "iao_charge_in_the_clean_stack": 1.33}, {"atom": "O215", "bonds_angstrom": {"Al167": 1.759, "Al148": 1.802, "Al178": 1.955}, "bond_angles_degrees": [94.1, 95.5, 141.2], "iao_charge": -0.92, "iao_charge_in_the_clean_stack": -0.91}, {"atom": "Al153", "bonds_angstrom": {"O197": 1.784, "O190": 1.824, "O121": 1.847, "O245": 1.851, "O226": 1.956}, "iao_charge": 1.21, "iao_charge_in_the_clean_stack": 1.19}, {"atom": "O231", "bonds_angstrom": {"Al162": 1.763, "Al147": 2.004, "Zn6": 2.016, "Al141": 2.057}, "bond_angles_degrees": [87.5, 93.6, 106.6, 110.6, 115.9, 141.7], "iao_charge": -0.99, "iao_charge_in_the_clean_stack": -0.98}, {"atom": "Al159", "bonds_angstrom": {"O235": 1.767, "O217": 1.822, "O205": 1.833, "O239": 1.847, "O118": 2.079}, "iao_charge": 1.34, "iao_charge_in_the_clean_stack": 1.33}, {"atom": "O185", "bonds_angstrom": {"Al144": 1.794, "Al168": 1.904, "Al170": 1.994}, "bond_angles_degrees": [90.3, 129.9, 136.5], "iao_charge": -0.89, "iao_charge_in_the_clean_stack": -0.91}, {"atom": "Al163", "bonds_angstrom": {"O254": 1.712, "O211": 1.776, "O249": 1.811, "O123": 1.853}, "bond_angles_degrees": [98.5, 99.6, 101.3, 103.0, 104.7, 142.1], "iao_charge": 1.36, "iao_charge_in_the_clean_stack": 1.38}], "new_bonds_angstrom": {"Al137–O254": 1.9, "Al141–O231": 2.06, "Al148–O221": 2.05, "Al156–O190": 2.07, "Al163–O254": 1.71, "Al166–O202": 1.8, "Al169–O254": 1.87, "Al170–O185": 1.99, "Al178–O215": 1.96}, "broken_bonds_angstrom": {"Al140–O215": 2.8, "Al153–O231": 3.07, "Al159–O185": 2.65, "Al163–O202": 2.92, "Al166–O213": 2.99}, "largest_move_of_a_host_atom_angstrom": {"within 5 Å": 0.97, "beyond": 0.74}, "localised_orbitals": [{"eV": 0.58, "spin": "both", "filling": 1.0, "share_on_the_near_atoms": 0.62, "largest_shares": {"O126": 0.42, "O216": 0.14, "O211": 0.08, "Zn3": 0.06}}], "included_correction_for_periodic_images_eV": 0.33, "near_atoms_angstrom": {"O254": [-0.17, 1.06, -0.41], "Al169": [-1.03, 0.47, 1.15], "O225": [0.34, -0.53, 1.73], "Al163": [0.98, 0.79, -1.65], "O247": [-2.41, -0.5, 0.48], "O213": [0.88, -2.39, -0.39], "O249": [0.39, -0.69, -2.51], "Al161": [0.63, -2.29, 1.33], "Al129": [-0.12, -2.21, -1.75], "O192": [-1.27, 2.27, 1.35], "Al137": [-0.54, 2.9, -0.18], "O126": [2.71, 1.17, 0.71], "Zn3": [1.72, 0.72, 2.43], "O124": [-1.2, -2.73, 1.33], "O115": [-1.93, -2.24, -1.58], "O211": [2.73, 0.76, -1.96], "O202": [1.26, 3.29, -0.17], "O123": [0.47, 2.06, -2.9], "O205": [-1.79, 2.85, -1.56], "Al147": [2.94, 2.88, 0.34], "Al144": [-1.28, 2.45, -3.16], "O239": [-3.88, 1.05, -1.42], "Al141": [4.33, 0.58, 1.15], "Al159": [-3.62, 2.88, -1.47], "Al140": [1.67, 2.09, -4.2], "O220": [1.44, 0.49, -4.91], "O185": [-2.86, 1.92, -3.83], "O235": [-4.07, 3.29, 0.19], "O231": [4.53, 2.59, 1.52], "Al168": [-4.39, 1.0, -3.17], "O197": [4.47, -2.98, 1.31], "Al167": [1.85, -4.27, -3.23], "O190": [3.14, 4.77, 0.54], "O234": [3.42, 2.32, -4.02], "Zn6": [3.59, 3.28, 3.17], "Al162": [-4.95, 2.92, 1.61], "O217": [-3.72, 4.69, -1.66], "Al170": [-2.13, 2.04, -5.68], "O243": [1.1, 2.71, -5.74], "O118": [-5.23, 2.71, -2.77], "Al153": [4.49, -4.76, 1.39], "O215": [1.58, 4.88, -4.4], "O245": [3.71, -5.13, 3.03], "O226": [5.29, -4.59, -0.39], "Al148": [0.41, 4.36, -5.67], "O121": [-5.09, 4.87, 1.76], "Al178": [2.93, -4.88, -5.65]}}, "change of HSE06's formation energy in a cell of twice the area, eV": -0.17, "higher_forms_without_the_electronic_search": {"r²SCAN": [{"eV_higher": 0.53, "net_spin_moment_mu_B": 0, "new_bonds_angstrom": {"Al137–O254": 1.96, "Al141–O231": 2.01, "Al163–O254": 1.74, "Al169–O254": 1.81, "Al170–O185": 2.0, "Al178–O215": 1.96}, "broken_bonds_angstrom": {"Al140–O215": 2.82, "Al153–O231": 3.0, "Al159–O185": 2.68}}, {"eV_higher": 0.58, "net_spin_moment_mu_B": 0, "new_bonds_angstrom": {"Al137–O254": 1.98, "Al163–O254": 1.75, "Al169–O254": 1.8, "Al170–O185": 2.01, "Al178–O215": 1.97}, "broken_bonds_angstrom": {"Al140–O215": 2.8, "Al159–O185": 2.68}}, {"eV_higher": 0.82, "net_spin_moment_mu_B": 0, "new_bonds_angstrom": {"Al129–O254": 1.86, "Al132–O230": 2.21, "Al163–O254": 1.84, "Al169–O254": 1.84, "Al178–O215": 1.96}, "broken_bonds_angstrom": {"Al129–O230": 2.57, "Al140–O215": 3.03}}, {"eV_higher": 0.86, "net_spin_moment_mu_B": 0, "new_bonds_angstrom": {"O118–Al159": 1.99, "O126–Al163": 2.08, "Al132–O230": 2.25, "Al137–O254": 1.99, "Al140–O211": 2.17, "Al141–O231": 1.95, "Al148–O221": 2.03, "Al149–O192": 1.88, "Al156–O190": 2.14, "Al163–O254": 1.86, "Al166–O202": 1.91, "Al169–O254": 1.78, "Al170–O185": 1.98, "Al178–O215": 1.92}, "broken_bonds_angstrom": {"Al140–O215": 3.25, "Al153–O231": 3.18, "Al159–O185": 2.67, "Al163–O202": 2.79, "Al169–O192": 3.52}}, {"eV_higher": 0.92, "net_spin_moment_mu_B": 0, "new_bonds_angstrom": {"Al137–O254": 2.02, "Al163–O254": 1.75, "Al169–O254": 1.79}}]}}], "to_add_to_HSE06's_formation_energies_eV": {"with O from amorphous Al₂O₃ that is in equilibrium with the element Al": 5.0}, "charges_tried_and_not_held": {"r²SCAN": {"+2": "a hole lay in the stack's own filled states, wholly or in part"}}, "agreement_of_the_functionals": {"formation_energies_of_one_sign": "3 of 5"}, "run_times": ["r²SCAN relaxation in our DFT code (253 atoms): 73 s on 16 vCPUs (AMD EPYC).", "search of the defect's forms with the learned potential PET-MAD, 2 runs (254 atoms): 362 to 468 s each on 16 vCPUs (Intel Xeon).", "r²SCAN single point with a search for lower states in our DFT code (253 atoms): 106 s on 16 vCPUs (AMD EPYC).", "r²SCAN rough single points on the proposed forms in our DFT code, 8 runs (254 atoms): 129 to 190 s each on 16 vCPUs (AMD EPYC 9755, Intel Xeon 6975P-C).", "r²SCAN relaxation in our DFT code, 33 runs (253 to 254 atoms): 10 to 30 s each on one H100.", "relaxations with a learned potential, and not DFT, 7 runs (254 atoms): 12 to 28 s each on one shared H100.", "r²SCAN single point with a search for lower states in our DFT code, 4 runs (254 atoms): 11 to 14 s each on one H100.", "HSE06 relaxation in our DFT code (253 atoms): 286 s on 16 vCPUs (AMD EPYC).", "HSE06 single point with a search for lower states in our DFT code (253 atoms): 45 s on one H200.", "HSE06 relaxation in our DFT code, 11 runs (254 to 507 atoms): 16 to 89 s each on one H100.", "HSE06 single point with a search for lower states in our DFT code, 9 runs (254 atoms): 33 to 164 s each on one H100.", "HISS single point with a search for lower states in our DFT code, 5 runs (254 atoms): 47 to 55 s each on one H100.", "HISS single point with a search for lower states in our DFT code (253 atoms): 56 s on one H200.", "TASK single point with a search for lower states in our DFT code, 5 runs (254 atoms): 11 to 13 s each on one H100.", "TASK single point with a search for lower states in our DFT code (253 atoms): 144 s on 16 vCPUs (AMD EPYC).", "HSE06 relaxation in our DFT code (506 atoms): 1,159 s on 60 vCPUs (Intel Xeon)."]}